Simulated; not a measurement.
{"formula": "ScVO4", "space_group": "P2/c", "property": "elastic stiffness", "method": {"name": "r²SCAN, from the stresses under strains of about 1% with the atoms relaxed, at 0 K", "program": "dft", "known_error": "In our tests of r²SCAN on semiconductors and insulators without moments, the bulk modulus was typically 6% from the measured one (167 crystals), and the shear modulus 4%, mostly too high (57)."}, "notes": ["The constants are the independent ones, in Voigt's notation, with x along a and y in the plane of a and b.", "The first three moduli are a polycrystal's, as Hill's means of Reuss's and Voigt's bounds, and they give the sound speeds and the Debye temperature. The hydrostatic bulk modulus is a single crystal's, in the limit of zero pressure. The minimum conductivity is Cahill's estimate of what vibrations alone would carry in the same solid fully disordered, at high temperature, and isn't the crystal's.", "An elastically stable crystal can still have unstable vibrations.", "The remaining notes are on the crystal's structure and ground state.", "In our tests on thirteen oxides of pentavalent V, the gap in r²SCAN was from 13% narrower than the measured one to 30% wider, and more often wider."], "caution": "Some of these results are doubtful; see the notes after them.", "structure": {"cell": {"a": 4.75, "b": 5.249, "c": 4.947, "beta": 96.97}, "sites": [["Sc", "2e", 0, 0.2473, 0.25], ["V", "2f", 0.5, 0.6972, 0.25], ["O", "4g", 0.2512, 0.0971, 0.5981], ["O", "4g", 0.2653, 0.4215, -0.0023]], "relaxed_in": "r²SCAN", "starting_structure": "a calculated one from the Open Quantum Materials Database"}, "values": {"bulk_modulus_GPa": 158, "shear_modulus_GPa": 44.3, "young_modulus_GPa": 122, "poisson_ratio": 0.37, "elastically_stable": true, "elastic_constants_GPa": {"C11": 365, "C12": 83.6, "C13": 146, "C22": 179, "C23": 105, "C33": 361, "C44": 46.4, "C55": 81.7, "C66": 26.8, "C15": 14.4, "C25": -36.9, "C35": -12.6, "C46": -30.0}, "density_g_per_cm3": 4.34, "hydrostatic_bulk_modulus_GPa": 142, "bulk_modulus_bounds_GPa": [142, 175], "shear_modulus_bounds_GPa": [19.6, 69.1], "universal_anisotropy_index": 13, "bulk_over_shear_modulus": 3.57, "young_moduli_along_x_y_z_GPa": [284, 126, 271], "linear_compressibilities_along_x_y_z_per_TPa": [1.14, 4.96, 0.94], "longitudinal_sound_speed_km_per_s": 7.08, "transverse_sound_speed_km_per_s": 3.2, "mean_sound_speed_km_per_s": 3.61, "debye_temperature_K": 495, "minimum_lattice_thermal_conductivity_W_per_m_K": 1.6}, "measured": ["Measured on ScVO4 (zircon, I41/amd): bulk modulus 178 GPa (300 K, high-pressure powder XRD).", "Measured on ScVO4 (I41/amd): density 3600 kg/m³, or 3.6 g/cm³.", "Measured on ScVO4 (I41/amd): density 3.6 g/cm³."], "ground_state": {"method": "r²SCAN", "program": "dft", "energy_above_hull_meV_per_atom": 57, "magnetic_order": "none"}, "notes_on_the_results": {"notes": ["The crystal is so anisotropic that its polycrystal's shear modulus, and what follows from that, is only a rough guide.", "The remaining notes are on the crystal's structure and ground state.", "The crystal lies 57 meV per atom above another structure of this formula, a measured one (COD 4501809) in space group I4_1/amd."]}, "run_times": {"this_property": ["r²SCAN relaxation in a fixed cell for the elastic constants, 9 runs (12 atoms, 144 k-points): from 7 s (2 steps) to 19 s (6 steps) on 16 vCPUs (AMD EPYC), summing to 2.0 min."]}}